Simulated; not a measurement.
{"formula": "SrNiZn11", "space_group": "C2/m", "property": "plasma frequency and Fermi velocity", "method": {"name": "r²SCAN", "program": "The DFT code and BoltzTraP2 26.3.1", "known_error": "In our tests on 28 metals, its plasma frequencies missed the measured ones by 13% in the median and were mostly too high, most of all in the magnets Fe and FeSn, at 1.7 and 2.6 times the measured."}, "notes": ["BoltzTraP2 interpolated the bands from 6280 irreducible k-points. The sums over the Fermi surface are at 300 K, without spin–orbit coupling. The plasma frequency is Drude's, unscreened. All electrons are taken to have one mean free path λ, which isn't calculated. Correlations that make electrons heavier are left out."], "structure": {"cell": {"a": 4.999, "b": 12.623, "c": 6.81, "beta": 111.09}, "sites": [["Sr", "2a", 0, 0, 0], ["Ni", "2d", 0, 0.5, 0.5], ["Zn", "2c", 0, 0, 0.5], ["Zn", "4e", 0.25, 0.25, 0], ["Zn", "8j", 0.1089, 0.3876, 0.2337], ["Zn", "8j", 0.1937, 0.1739, 0.3612]], "relaxed_in": "r²SCAN", "starting_structure": "a calculated one from the Alexandria database"}, "values": {"plasma_frequency_eV": 5.21, "rms_fermi_velocity_1e5_m_per_s": 6.52, "resistivity_times_mean_free_path_1e-16_ohm_m2": 12.8, "lowest_plasma_frequency_eV": 4.7, "highest_plasma_frequency_eV": 5.91, "resistivity_times_mean_free_path_along_best_axis_1e-16_ohm_m2": 10.8, "resistivity_times_mean_free_path_along_worst_axis_1e-16_ohm_m2": 14.2}, "ground_state": {"method": "r²SCAN", "program": "dft", "energy_above_hull_meV_per_atom": 67, "magnetic_order": "none"}, "notes_on_the_results": {"notes": ["The plasma frequency is 5.91 eV at 9° from a, 4.93 at 9° from the normal to the ab plane and 4.70 along b, with a root mean square of 5.21. On their own k-mesh, these sums have 0.38 states per eV and atom at the Fermi level.", "The resistivity times λ is 10.8 × 10⁻¹⁶ Ω m² at 6° from a, 14.1 at 6° from the normal to the ab plane and 14.2 along b, with a harmonic mean of 12.8."]}, "run_times": {"this_property": ["r²SCAN single point with band energies, 12 runs (13 atoms, 240 k-points): from 15 s (bands at 320 k-points) to 1.7 min (bands at 2,093 k-points) on 16 vCPUs, summing to 9.4 min.", "BoltzTraP2, band interpolation and Boltzmann transport, 4 runs (13 atoms, 7 bands): from 6 s (125 irreducible k-points) to 26 s (2,367 irreducible k-points) on 4 vCPUs (Intel Xeon), summing to 50 s.", "BoltzTraP2, band interpolation and Boltzmann transport (13 atoms, 7 bands, 6,280 irreducible k-points): 91 s on 32 vCPUs (AMD EPYC).", "Together these used 3.4 vCPU-hours."]}}